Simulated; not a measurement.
{"material": "amorphous SiO₂/largely crystalline HfO₂ with an oxide layer of 50% La and 50% Pr", "family": "dipole layers between amorphous silica and largely crystalline hafnia", "design": {"dopant": "Pr", "codopant": "La", "share": 50}, "added_cations_1e14_per_cm2": {"La": 3.63, "Pr": 3.63}, "method": "Learned potentials made this structure. NEP89 quenched the two films, and PET-MAD relaxed them, and then, with every mass set to 25 u, melted the middle of the stack at 5000 K, held it at 3200 K for 4.5 ps, cooled it to 1400 K in 9 ps and then to 100 K, and relaxed it. r²SCAN in our DFT code at 500 eV (PAW, Γ point, dipole correction) then relaxed it for up to 12 steps, towards 0.12 eV/Å. Atoms tagged 0 stayed where the potentials put them, and those tagged 2 moved as one body. The undoped stacks' and crystalline oxides' values were calculated beforehand in our DFT code, with the same PAW files. A threshold shift is the vacuum step of a blank, which is the same stack with a layer of HfO₂, less this stack's. The learned potential is poor for open 4f shells, so it melted La in place of Pr, and only the DFT relaxation tells the two apart. There Pr is trivalent, with its 4f electrons held in the core, so their levels are left out of the gap.", "check_against_measurements": "This method missed its check: for six elements, differences between mean shifts were 0.32 V off, where 0.25 was allowed and predicting no change gives 0.44. That supports a large change's direction, and not its size. The other quantities are unchecked. No measured shift was compared for Pr.", "limits": "There is no silicon channel, gate metal or fixed charge, and the layer was put at the interface by hand. The potentials have no explicit long-range electrostatics. PET-MAD's energies favour large dipoles more than r²SCAN's do, so it probably exaggerates differences between layers. The slab's free faces can set its gap. The melt's height is fixed by an assumed volume for each oxide, which the added thickness mostly repeats.", "note": "This is one small glass. Its step scatters from glass to glass by 0.6 to 1.2 V, depending on the layer, so only the mean of many is a prediction. A state's shares are as our DFT code divides it among the atoms, and another division would give other shares.", "caution": "Some of these results are doubtful; see the notes after them.", "zero_of_the_shifts": "The blank only adds HfO₂ to HfO₂, which should shift nothing, yet its vacuum step lies 0.26 ± 0.05 V from that of the stack with no layer, for an unknown cause. So the zero of these shifts is unsure by about that much, and those from the blank were mostly more negative than the measured ones.", "threshold_shift_of_all_cells_V": {"mean": -0.665, "standard_error": 0.074, "cells": 126, "mean_from_the_stack_with_no_layer": -0.4}, "r2SCAN": {"vacuum_step_hafnia_less_silica_eV": -1.375, "slab_gap_eV": 3.988, "highest_filled_state_shares": {"Si": 0.01, "O": 0.95, "Hf": 0.03, "La": 0.01, "Pr": 0.01}, "lowest_empty_state_shares": {"Si": 0.0, "O": 0.41, "Hf": 0.59, "La": 0.0, "Pr": 0.0}, "threshold_shift_V": -1.026, "largest_force_left_eV_per_angstrom": 0.118, "dopants": {"La": {"effective_coordination_number": 4.98, "oxygen_bond_angstrom": 2.429, "share_of_its_oxygens_on_Si": 0.55, "share_of_its_oxygens_on_Hf": 0.45}, "Pr": {"effective_coordination_number": 6.13, "oxygen_bond_angstrom": 2.437, "share_of_its_oxygens_on_Si": 0.55, "share_of_its_oxygens_on_Hf": 0.41}}, "Si_O_Si_bridges": 39, "oxygens_on_one_Si": 18, "O_O_bonds": 0}, "structure_from_the_learned_potentials": {"cell_angstrom": [10.5, 10.5, 29.0], "elements": "Si O O O O O Si Si Si O O Si O O O O Si O Si O O Si Si O O O Si O O Si O O Si Si O Si O Si O O Si Si Si O O O O O Si O O O O O O O O O Si O O O Si O Si O Si O O O Si O Hf Hf Hf O O O O O O O O O O O O Hf Hf Hf O O Hf Hf Hf O Hf Hf O Hf Hf O O O O O Hf O O O Hf Hf O Hf O O O Hf O Hf O O O O O O O O Hf O O O O O O Hf Hf Hf O Hf O O O O O O La Pr O O Pr O O O La La La O O O Pr O O Pr", "tags": "11100010111010010101100000010100011110001100100101010010101101101001010122221122211221111112112221212121112211112111221221111222221221212221112211111111111111111111", "positions_angstrom": [[9.001, 4.416, 11.196], [8.758, 5.252, 9.802], [6.797, 8.807, 9.684], [1.648, 9.165, 5.501], [3.771, 7.743, 5.123], [7.476, 1.032, 5.764], [8.473, 1.151, 16.132], [8.667, 5.42, 8.177], [7.471, 1.956, 11.26], [0.226, 0.723, 12.769], [3.885, 2.366, 10.807], [5.131, 8.196, 5.91], [2.57, 5.237, 11.544], [7.151, 5.95, 8.057], [3.136, 3.356, 7.067], [4.383, 0.584, 12.671], [9.757, 3.975, 6.155], [7.289, 1.456, 12.793], [4.71, 3.02, 7.039], [7.489, 0.131, 15.269], [1.737, 4.257, 9.308], [0.182, 9.459, 6.117], [2.316, 7.725, 5.82], [6.136, 0.165, 7.787], [9.752, 8.157, 5.78], [8.655, 4.036, 7.344], [6.038, 0.501, 6.227], [9.042, 7.688, 12.55], [9.465, 2.635, 5.35], [1.495, 4.187, 10.923], [4.958, 1.707, 6.101], [1.26, 6.576, 5.4], [10.224, 6.617, 5.965], [3.884, 6.039, 10.948], [5.037, 9.662, 15.414], [3.867, 0.763, 11.162], [8.169, 4.974, 12.462], [5.891, 5.716, 7.069], [1.317, 1.88, 8.368], [0.708, 3.971, 6.872], [6.26, 10.275, 9.371], [5.011, 3.28, 10.113], [0.189, 0.71, 8.527], [9.818, 6.382, 7.536], [1.837, 9.888, 14.999], [0.458, 9.828, 7.693], [9.933, 0.17, 5.402], [4.784, 10.496, 10.072], [9.016, 1.282, 6.118], [2.33, 0.281, 11.089], [6.062, 6.858, 5.895], [10.48, 0.559, 10.117], [9.345, 1.273, 7.738], [4.539, 5.926, 7.96], [3.535, 7.223, 9.844], [2.402, 7.455, 7.43], [0.078, 4.809, 11.483], [9.585, 5.311, 5.227], [0.929, 1.055, 11.368], [1.336, 2.657, 11.425], [4.741, 8.423, 7.481], [4.77, 0.789, 17.727], [1.656, 8.295, 14.748], [5.104, 2.772, 8.583], [4.429, 2.041, 16.67], [5.697, 9.625, 5.404], [1.774, 3.389, 7.937], [8.867, 2.803, 11.04], [5.662, 4.224, 6.469], [4.705, 4.842, 10.221], [3.788, 7.325, 8.237], [7.293, 0.811, 10.145], [4.469, 4.532, 23.437], [7.969, 9.784, 23.455], [6.219, 1.867, 22.34], [7.969, 0.752, 22.063], [0.331, 2.953, 17.498], [6.205, 1.794, 20.271], [6.221, 8.49, 23.824], [4.47, 3.279, 21.852], [7.973, 8.534, 21.87], [2.552, 7.553, 15.954], [1.087, 8.231, 18.534], [6.217, 5.679, 23.869], [6.216, 0.433, 23.876], [1.292, 4.3, 14.86], [6.263, 7.306, 20.207], [5.88, 0.26, 13.919], [4.591, 0.533, 19.789], [6.247, 9.668, 17.131], [6.384, 9.928, 19.316], [4.469, 0.751, 22.055], [0.554, 9.468, 19.891], [0.885, 6.12, 19.396], [4.469, 9.786, 23.452], [0.969, 0.753, 22.056], [0.969, 4.533, 23.442], [7.983, 7.915, 19.313], [4.471, 8.531, 21.868], [7.913, 4.493, 20.003], [7.968, 4.531, 23.44], [8.7, 5.22, 15.584], [2.719, 0.436, 23.873], [9.713, 1.795, 20.282], [8.212, 5.886, 18.583], [4.11, 5.837, 18.569], [2.721, 7.122, 22.349], [9.716, 3.24, 23.815], [3.127, 2.024, 20.063], [4.986, 5.433, 15.104], [4.376, 7.607, 19.487], [0.905, 2.656, 19.371], [9.722, 8.492, 23.825], [7.967, 1.047, 19.507], [9.808, 7.255, 20.242], [2.151, 4.362, 19.365], [7.97, 6.007, 22.057], [9.718, 1.87, 22.344], [2.587, 6.981, 20.308], [9.721, 7.123, 22.35], [2.721, 5.68, 23.87], [1.16, 0.566, 18.904], [9.084, 9.733, 19.604], [7.606, 8.319, 17.429], [0.523, 5.695, 17.476], [2.72, 3.24, 23.808], [0.964, 3.28, 21.858], [9.72, 0.435, 23.877], [2.719, 1.869, 22.338], [7.969, 3.28, 21.855], [8.388, 2.744, 15.906], [9.719, 5.68, 23.87], [0.971, 6.004, 22.056], [5.995, 4.597, 20.138], [0.97, 8.53, 21.868], [9.378, 4.414, 17.352], [0.969, 9.787, 23.451], [6.22, 7.122, 22.348], [6.218, 3.238, 23.809], [4.216, 4.043, 19.547], [3.375, 9.523, 19.666], [4.714, 8.43, 17.702], [4.47, 6.005, 22.051], [2.719, 8.492, 23.822], [9.92, 0.597, 15.722], [2.328, 7.646, 13.442], [2.742, 5.154, 16.499], [2.603, 9.728, 17.224], [10.11, 4.457, 19.681], [2.901, 1.746, 16.262], [10.208, 5.892, 13.878], [5.431, 2.091, 15.39], [8.072, 3.099, 18.642], [6.535, 9.036, 13.145], [1.086, 1.941, 14.896], [7.156, 7.411, 11.389], [6.818, 4.121, 14.685], [0.066, 7.965, 14.842], [7.826, 0.696, 17.561], [4.874, 6.665, 12.047], [4.544, 7.52, 14.25], [6.376, 3.12, 10.949], [4.457, 3.359, 17.636], [9.218, 9.576, 13.721]]}, "structure_after_r2SCAN": {"cell_angstrom": [10.5, 10.5, 29.0], "elements": "Si O O O O O Si Si Si O O Si O O O O Si O Si O O Si Si O O O Si O O Si O O Si Si O Si O Si O O Si Si Si O O O O O Si O O O O O O O O O Si O O O Si O Si O Si O O O Si O Hf Hf Hf O O O O O O O O O O O O Hf Hf Hf O O Hf Hf Hf O Hf Hf O Hf Hf O O O O O Hf O O O Hf Hf O Hf O O O Hf O Hf O O O O O O O O Hf O O O O O O Hf Hf Hf O Hf O O O O O O La Pr O O Pr O O O La La La O O O Pr O O Pr", "tags": "11100010111010010101100000010100011110001100100101010010101101101001010122221122211221111112112221212121112211112111221221111222221221212221112211111111111111111111", "positions_angstrom": [[9.171, 4.437, 11.13], [8.819, 5.313, 9.792], [6.944, 8.816, 9.579], [1.648, 9.165, 5.501], [3.771, 7.743, 5.123], [7.476, 1.032, 5.764], [8.891, 1.239, 15.858], [8.667, 5.42, 8.177], [7.67, 2.003, 11.08], [0.401, 0.741, 12.714], [4.062, 2.401, 10.89], [5.131, 8.196, 5.91], [2.732, 5.232, 11.544], [7.151, 5.95, 8.057], [3.136, 3.356, 7.067], [4.552, 0.555, 12.65], [9.757, 3.975, 6.155], [7.551, 1.516, 12.607], [4.71, 3.02, 7.039], [7.866, 0.209, 15.041], [1.835, 4.281, 9.281], [0.182, 9.459, 6.117], [2.316, 7.725, 5.82], [6.136, 0.165, 7.787], [9.752, 8.157, 5.78], [8.655, 4.036, 7.344], [6.038, 0.501, 6.227], [9.338, 7.68, 12.375], [9.465, 2.635, 5.35], [1.66, 4.201, 10.894], [4.958, 1.707, 6.101], [1.26, 6.576, 5.4], [10.224, 6.617, 5.965], [4.022, 6.074, 10.924], [5.388, 9.792, 15.242], [4.02, 0.78, 11.157], [8.38, 4.96, 12.423], [5.891, 5.716, 7.069], [1.317, 1.88, 8.368], [0.708, 3.971, 6.872], [6.38, 10.28, 9.338], [5.128, 3.31, 10.097], [0.189, 0.71, 8.527], [9.818, 6.382, 7.536], [2.236, 9.994, 14.767], [0.458, 9.828, 7.693], [9.933, 0.17, 5.402], [4.936, 10.513, 10.078], [9.016, 1.282, 6.118], [2.481, 0.316, 11.015], [6.062, 6.858, 5.895], [10.565, 0.538, 10.12], [9.345, 1.273, 7.738], [4.539, 5.926, 7.96], [3.557, 7.233, 9.841], [2.402, 7.455, 7.43], [0.24, 4.851, 11.396], [9.585, 5.311, 5.227], [1.076, 1.069, 11.307], [1.473, 2.673, 11.386], [4.741, 8.423, 7.481], [5.226, 0.898, 17.451], [2.032, 8.407, 14.524], [5.104, 2.772, 8.583], [4.896, 2.146, 16.4], [5.697, 9.625, 5.404], [1.774, 3.389, 7.937], [9.066, 2.848, 10.849], [5.662, 4.224, 6.469], [4.814, 4.865, 10.187], [3.788, 7.325, 8.237], [7.459, 0.831, 10.008], [5.052, 4.695, 23.106], [8.552, 9.947, 23.124], [6.801, 2.03, 22.01], [8.552, 0.915, 21.732], [0.867, 3.083, 17.194], [6.76, 1.945, 19.948], [6.803, 8.653, 23.494], [5.053, 3.442, 21.521], [8.555, 8.697, 21.539], [3.007, 7.676, 15.683], [1.672, 8.378, 18.212], [6.799, 5.842, 23.539], [6.798, 0.596, 23.546], [1.624, 4.39, 14.624], [6.848, 7.456, 19.89], [6.201, 0.356, 13.72], [5.133, 0.643, 19.512], [6.741, 9.798, 16.875], [6.911, 10.068, 19.037], [5.052, 0.914, 21.724], [1.144, 9.623, 19.541], [1.452, 6.262, 19.081], [5.051, 9.949, 23.121], [1.551, 0.916, 21.725], [1.551, 4.696, 23.112], [8.562, 8.072, 18.989], [5.054, 8.694, 21.538], [8.478, 4.655, 19.694], [8.55, 4.695, 23.11], [9.108, 5.368, 15.374], [3.302, 0.599, 23.542], [10.289, 1.946, 19.952], [8.791, 6.055, 18.293], [4.709, 5.959, 18.279], [3.303, 7.285, 22.019], [10.298, 3.403, 23.485], [3.68, 2.175, 19.762], [5.317, 5.583, 14.89], [4.947, 7.715, 19.193], [1.487, 2.794, 19.05], [10.305, 8.655, 23.495], [8.528, 1.198, 19.209], [10.39, 7.427, 19.922], [2.722, 4.508, 18.972], [8.552, 6.17, 21.726], [10.301, 2.033, 22.014], [3.153, 7.104, 19.99], [10.303, 7.286, 22.02], [3.303, 5.844, 23.539], [1.745, 0.712, 18.554], [9.655, 9.896, 19.232], [8.144, 8.488, 17.119], [1.038, 5.86, 17.172], [3.303, 3.403, 23.477], [1.547, 3.443, 21.528], [10.303, 0.598, 23.546], [3.302, 2.032, 22.008], [8.551, 3.443, 21.524], [8.944, 2.804, 15.518], [10.301, 5.843, 23.54], [1.553, 6.168, 21.725], [6.566, 4.759, 19.844], [1.552, 8.694, 21.538], [9.935, 4.58, 17.053], [1.552, 9.95, 23.12], [6.802, 7.286, 22.018], [6.8, 3.401, 23.479], [4.805, 4.176, 19.228], [3.899, 9.656, 19.386], [5.23, 8.543, 17.433], [5.053, 6.168, 21.721], [3.302, 8.656, 23.492], [10.305, 0.554, 15.585], [2.65, 7.748, 13.191], [3.202, 5.192, 16.178], [3.194, 9.842, 16.904], [10.685, 4.613, 19.378], [3.366, 1.926, 15.979], [10.579, 5.997, 13.672], [5.895, 2.166, 15.119], [8.642, 3.274, 18.327], [6.844, 9.083, 12.997], [1.392, 2.022, 14.758], [7.424, 7.447, 11.274], [7.184, 4.271, 14.552], [0.455, 8.046, 14.668], [8.188, 0.917, 17.286], [5.102, 6.715, 11.918], [4.873, 7.685, 14.042], [6.57, 3.166, 10.798], [5.035, 3.482, 17.319], [9.519, 9.572, 13.629]]}, "notes_on_the_results": {"known_limit": "Where our DFT code holds a lanthanide's 4f shell in the core, it uses pslibrary's PAW files with an added f projector. That projector was set by agreement with VASP, so a repeat in VASP isn't wholly independent. "}, "run_times": ["melt and quench of 2 cells with the learned potential PET-MAD, 64 runs (164 atoms): 2,612 to 6,873 s each on 4 vCPUs (AMD EPYC, Intel Xeon).", "r²SCAN relaxation in our DFT code, 126 runs (164 atoms): 172 to 1,145 s each on 16 vCPUs (AMD EPYC, Intel Xeon).", "HSE06 single point in our DFT code, 4 runs (164 atoms): 485 to 807 s each on 16 vCPUs (AMD EPYC, Intel Xeon)."]}